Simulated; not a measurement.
{"formula": "AuIn3Ga3Ge2", "space_group": "P-62m", "property": "relaxed structure and formation energy", "method": {"name": "r²SCAN", "program": "dft", "known_error": "On alloys and other crystals with few anions or none in our tests, it missed measured formation enthalpies by 0.05 eV per atom and volumes by 1.5% on average. Its competing phases and elements may have used any of our builds. Put on one zero, their energies agreed within 0.13 meV per atom in nine of ten, but about one magnetic run in fifty ended in another state."}, "notes": ["A learned potential took the relaxation's first steps, and DFT finished it. No distortion of lower symmetry was looked for, except any that an order of spins or orbitals brings, so the crystal may be unstable against one.", "The values with spin–orbit coupling rest on a further run, with no atom moved. All the others leave it out.", "The hull is built from a list of measured and predicted phases of these elements, in the same method. Most of those were relaxed by a learned potential and then loosely by DFT, which in a few left the potential's cell as it was.", "In our tests the cohesive energies of 22 transition metals missed by 0.4 eV per atom on average, and a compound carries its elements' errors in proportion.", "The states at the Fermi level are averaged over about 0.1 eV.", "Our list of phases has no other structure of this formula, so none was compared."], "structure": {"cell": {"a": 7.168, "c": 4.209}, "sites": [["Au", "1a", 0, 0, 0], ["In", "3f", 0.4011, 0, 0], ["Ga", "3g", 0.749, 0, 0.5], ["Ge", "2d", "1/3", "2/3", 0.5]], "relaxed_in": "r²SCAN", "before_relaxation": {"source": "a calculated one from the Alexandria database", "space_group": "P-62m", "cell": {"a": 7.298, "c": 4.201}, "sites": [["Au", "1a", 0, 0, 0], ["In", "3f", 0.4025, 0, 0], ["Ga", "3g", 0.7478, 0, 0.5], ["Ge", "2d", "1/3", "2/3", 0.5]]}}, "values": {"formation_energy_eV_per_atom": 0.037, "energy_above_hull_meV_per_atom": 141, "cohesive_energy_eV_per_atom": 2.95, "band_gap_eV": 0.0, "states_at_fermi_level_per_eV_per_atom": 0.34, "unenhanced_sommerfeld_coefficient_mJ_per_K2_per_mol_of_atoms": 0.8, "density_g_per_cm3": 7.94, "volume_Å3_per_atom": 20.81, "magnetic_order": "none", "formation_energy_with_spin_orbit_eV_per_atom": 0.032, "band_gap_with_spin_orbit_eV": 0.0, "states_at_fermi_level_with_spin_orbit_per_eV_per_atom": 0.34, "dimensions_of_bonding": 3, "is_polar": false, "nearest_neighbours_Å": {"Ga–Ge": 2.73, "Au–Ga": 2.77, "Au–In": 2.88}, "neighbours": {"Au": "6 Ga at 2.77 Å and 3 In at 2.88 Å", "In": "1 Au at 2.88 Å, 4 Ge at 3.04 Å and 6 Ga (2 at 3.26 and 4 at 3.28 Å)", "Ga": "2 Ge at 2.73 Å, 2 Au at 2.77 Å, 2 Ga at 3.12 Å and 6 In (2 at 3.26 and 4 at 3.28 Å)", "Ge": "3 Ga at 2.73 Å and 6 In at 3.04 Å"}, "shortest_distances_of_other_pairs_Å": {"In–In": 3.79}, "lowest_mixture_of_other_formulas": [{"formula": "AuIn2", "space_group": "Fm-3m", "share_of_atoms": 0.333, "formation_energy_eV_per_atom": -0.312, "structure_is_from": "the Materials Project"}, {"formula": "Ga", "share_of_atoms": 0.333}, {"formula": "Ge", "share_of_atoms": 0.222}, {"formula": "In", "share_of_atoms": 0.111}], "energy_above_that_mixture_meV_per_atom": 141}, "notes_on_the_results": {"notes": ["The formation energy is relative to fcc Au, tetragonal In, α-Ga and diamond Ge.", "No lower state came from starting with parallel or opposed spins."]}, "run_times": {"relaxation_and_ground_state": ["The learned potential PET-MAD, first guess at the structure, which DFT may not use (9 atoms): 17 s on 4 vCPUs (AMD EPYC).", "r²SCAN single point, 11 runs: from 11 s (9 atoms, 225 k-points, light settings) to 37 s (18 atoms, 5×5×5 k-mesh, spin-polarised, light settings) on 4 vCPUs (AMD EPYC), summing to 3.5 min.", "r²SCAN single point, 2 runs (18 atoms, spin-polarised, light settings): 23 s (162 k-points) and 25 s (180 k-points) on 16 vCPUs (AMD EPYC).", "r²SCAN relaxation (9 atoms, 243 k-points, 8 steps): 38 s on 4 vCPUs (AMD EPYC).", "r²SCAN single point with band energies (9 atoms, 360 k-points, bands at 120 k-points): 19 s on 16 vCPUs (AMD EPYC).", "r²SCAN single point with density of states (9 atoms, 112 k-points, 896-point k-mesh for the density of states): 21 s on 4 vCPUs (AMD EPYC).", "r²SCAN+SOC single point with density of states (9 atoms, 112 k-points, 896-point k-mesh for the density of states): 16 s on 16 vCPUs (AMD EPYC).", "Together these used 41 vCPU-minutes."]}}